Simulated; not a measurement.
{"formula": "CuMo2SbO8", "space_group": "C2/c", "property": "band gap", "method": {"name": "HSE06, without phonons or spin–orbit coupling, but for the values that name the coupling", "program": "dft", "known_error": "In our tests on nine compounds of Cu with an early transition metal, HSE06 was usually too wide, by 0.3 eV on average, and in two such oxides of Ag it was within 0.25."}, "notes": ["HSE06's band edges were sought on its k-mesh, at points where the ground state's bands lie at or near their edges, and where its own levels pointed to a narrower gap. So a place that symmetry doesn't fix is usually taken from those bands, and is only rough.", "The change that spin–orbit coupling makes to the gap is from HSE06 made self-consistent with it.", "Coordinates of k are in the reciprocal axes of the conventional cell.", "The remaining notes are on the crystal's structure and ground state.", "r²SCAN binds monovalent Cu in oxides too weakly against divalent Cu and the metal, by about 0.1 eV for each Cu atom in our test against measurement. So it makes Cu₂O unstable against CuO and Cu, though the real one is stable."], "structure": {"cell": {"a": 21.811, "b": 4.907, "c": 5.561, "beta": 100.56}, "sites": [["Cu", "4c", 0.25, 0.25, 0], ["Mo", "8f", 0.1379, 0.2425, 0.2758], ["Sb", "4e", 0, 0.6915, 0.25], ["O", "8f", 0.0525, 0.4108, 0.1179], ["O", "8f", 0.1049, 0.0365, 0.4834], ["O", "8f", 0.1613, 0.4583, 0.9512], ["O", "8f", 0.2112, 0.0823, 0.2802]], "relaxed_in": "r²SCAN", "starting_structure": "a measured one from the Crystallography Open Database"}, "values": {"band_gap_eV": 1.53, "gap_type": "indirect", "valence_top_at": "near k = (1, 0.46, 0)", "conduction_bottom_at": "near k = (0.11, 0.24, 0)", "least_direct_gap_eV": 1.59, "least_direct_gap_at": "near k = (0.11, 0.24, 0)", "band_gap_with_spin_orbit_eV": 1.51, "least_direct_gap_with_spin_orbit_eV": 1.55}, "ground_state": {"method": "r²SCAN", "program": "dft", "energy_above_hull_meV_per_atom": 4, "band_gap_eV": 0.76, "band_gap_with_spin_orbit_eV": 0.74, "magnetic_order": "none"}, "run_times": {"this_property": ["HSE06 single point with band energies, 2 runs (24 atoms): 19 s (15 k-points, bands at 2 k-points) and 60 s (60 k-points, bands at 5 k-points) on 16 vCPUs (AMD EPYC).", "HSE06+SOC single point with band energies (24 atoms, 15 k-points, bands at 2 k-points): 91 s on 32 vCPUs (AMD EPYC).", "Together these used 70 vCPU-minutes."]}}